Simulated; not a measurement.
{"material": "amorphous SiO₂/largely crystalline HfO₂ with an oxide layer of 50% Al and 50% Ho, at 10.9×10¹⁴ cations/cm²", "family": "thinner and thicker dipole layers between amorphous silica and largely crystalline hafnia", "design": {"dopant": "Al", "codopant": "Ho", "share": 50, "cations": 12}, "added_cations_1e14_per_cm2": {"Al": 5.44, "Ho": 5.44}, "method": "Learned potentials made this structure. NEP89 quenched the two films, and PET-MAD relaxed them, and then, with every mass set to 25 u, melted the middle of the stack at 5000 K, held it at 3200 K for 4.5 ps, cooled it to 1400 K in 9 ps and then to 100 K, and relaxed it. r²SCAN in our DFT code at 500 eV (PAW, Γ point, dipole correction) then relaxed it for up to 12 steps, towards 0.12 eV/Å. Atoms tagged 0 stayed where the potentials put them, and those tagged 2 moved as one body. The undoped stacks' and crystalline oxides' values were calculated beforehand in our DFT code, with the same PAW files. A threshold shift is the vacuum step of a blank, which is the same stack with a layer of HfO₂, less this stack's. The learned potential is poor for open 4f shells, so it melted Y in place of Ho, and only the DFT relaxation tells the two apart. There Ho is trivalent, with its 4f electrons held in the core, so their levels are left out of the gap. The blank's layer has as many cations as this one. What HSE06 adds to the blank is taken from a blank with eight. No cell was tested for whether bonds still join the silica to the hafnia.", "check_against_measurements": "At this dose the method failed its check. With La, Al and Y, mean shifts from the blank were 0.37 V off, where predicting no shift gives 0.29, though the three came out in the measured order. From the stack with no layer, which wasn't the check's zero, they were 0.20 V off. The measured values were interpolated or scaled from other doses, and the other elements and quantities are unchecked at this one. Measured with Al alone, in other stacks: +40 mV for each 10¹⁴/cm² (Suarez-Segovia et al., IEEE Electron Device Letters), and +0.12 V for 0.56 nm of its oxide (Zheng et al., IEEE Transactions on Electron Devices, 2022). No measured shift was compared for Ho.", "limits": "There is no silicon channel, gate metal or fixed charge, and the layer was put at the interface by hand. The potentials have no explicit long-range electrostatics. PET-MAD's energies favour large dipoles more than r²SCAN's do, so it probably exaggerates differences between layers. The slab's free faces can set its gap. The melt's height is fixed by an assumed volume for each oxide, which the added thickness mostly repeats.", "note": "This is one small glass. Its step scatters from glass to glass by 0.6 to 1.2 V, depending on the layer, so only the mean of many is a prediction. A state's shares are as our DFT code divides it among the atoms, and another division would give other shares.", "caution": "Some of these results are doubtful; see the notes after them.", "zero_of_the_shifts": "The blank only adds HfO₂ to HfO₂, which should shift nothing, yet its vacuum step lies 0.41 ± 0.05 V from that of the stack with no layer, for an unknown cause. So the zero of these shifts is unsure by about that much, and those from the blank were mostly more negative than the measured ones. This layer's mean shift is negative from the blank and positive from the stack with no layer, so the calculation doesn't show which way it moves a threshold.", "threshold_shift_of_all_cells_V": {"mean": -0.282, "standard_error": 0.087, "cells": 128, "mean_from_the_stack_with_no_layer": 0.128}, "r2SCAN": {"vacuum_step_hafnia_less_silica_eV": -0.876, "slab_gap_eV": 3.564, "highest_filled_state_shares": {"Si": 0.01, "O": 0.93, "Hf": 0.0, "Al": 0.02, "Ho": 0.03}, "lowest_empty_state_shares": {"Si": 0.38, "O": 0.56, "Hf": 0.0, "Al": 0.03, "Ho": 0.02}, "threshold_shift_V": -1.269, "largest_force_left_eV_per_angstrom": 0.1, "dopants": {"Al": {"effective_coordination_number": 4.24, "oxygen_bond_angstrom": 1.796, "share_of_its_oxygens_on_Si": 0.43, "share_of_its_oxygens_on_Hf": 0.48}, "Ho": {"effective_coordination_number": 5.48, "oxygen_bond_angstrom": 2.278, "share_of_its_oxygens_on_Si": 0.45, "share_of_its_oxygens_on_Hf": 0.52}}, "Si_O_Si_bridges": 38, "oxygens_on_one_Si": 19, "O_O_bonds": 0}, "structure_from_the_learned_potentials": {"cell_angstrom": [10.5, 10.5, 30.0], "elements": "Si O O Si O O Si O O O O O O O O O O O Si Si O Si O O O O Si Si O O Si O O Si Si O Si O Si Si O O O O Si Si O O O O O O O Si Si O O O Si Si Si O O Si O O O Si O O O Si O Hf Hf O Hf O O O Hf O O Hf O O O O O O Hf Hf Hf O O O O Hf O Hf Hf O O Hf Hf O O Hf O Hf Hf O Hf O Hf O Hf O O O O O Hf O O Hf O O O Hf O O O O O O O O O O O Hf O Hf Al Ho O Al O O O Ho Ho O O O O O Al O Ho O Ho O O O O O O Al Ho O Al Al", "tags": "110110010111001001101111011001000100010100000111100100100011011010001010111222122112212221121211222211121221122221121111221122121121211221221112111111111111111111111111111111", "positions_angstrom": [[5.702, 3.948, 15.468], [3.292, 6.551, 9.936], [6.627, 9.704, 5.481], [1.801, 9.704, 14.44], [9.59, 0.861, 15.487], [6.718, 4.893, 7.675], [4.509, 2.993, 8.388], [5.887, 2.921, 9.234], [7.6, 8.615, 7.773], [3.279, 9.669, 13.861], [6.988, 6.111, 12.275], [5.12, 0.646, 17.52], [5.556, 5.339, 5.338], [1.045, 4.351, 5.999], [4.061, 9.902, 10.023], [8.348, 3.036, 8.339], [1.243, 9.675, 5.612], [7.638, 4.644, 10.222], [9.957, 1.061, 13.874], [0.204, 8.68, 6.389], [2.654, 6.8, 12.533], [5.219, 9.269, 11.004], [4.398, 4.378, 14.51], [2.725, 3.325, 12.804], [4.457, 6.346, 7.458], [6.523, 9.466, 10.101], [3.834, 6.507, 11.467], [7.862, 9.688, 6.558], [9.864, 2.401, 6.302], [0.629, 3.017, 11.06], [4.021, 10.445, 8.498], [7.293, 3.114, 5.89], [2.915, 6.08, 5.365], [0.655, 2.273, 9.697], [3.371, 5.82, 8.52], [4.822, 3.277, 6.809], [7.117, 3.914, 8.919], [0.805, 8.724, 10.696], [1.555, 5.878, 6.254], [8.003, 6.016, 11.048], [3.652, 4.265, 8.938], [3.831, 10.454, 5.378], [1.917, 5.953, 7.836], [3.85, 1.557, 8.587], [6.113, 4.17, 6.337], [4.25, 3.785, 12.893], [7.745, 7.186, 9.929], [9.746, 8.682, 16.212], [5.514, 9.924, 12.477], [1.891, 1.73, 6.231], [5.171, 9.845, 7.516], [0.136, 2.54, 13.894], [8.015, 0.734, 7.047], [0.844, 2.901, 6.735], [9.206, 10.132, 16.539], [9.223, 9.119, 5.88], [2.683, 10.059, 7.662], [0.941, 3.118, 8.349], [0.116, 9.528, 9.522], [7.737, 8.682, 9.391], [2.395, 0.167, 6.176], [5.166, 7.272, 14.244], [0.687, 5.186, 13.61], [8.362, 2.306, 6.868], [5.105, 3.833, 16.999], [4.749, 7.971, 5.459], [0.517, 7.113, 5.997], [4.431, 6.442, 5.844], [9.017, 9.593, 9.766], [0.293, 8.938, 7.996], [5.374, 2.661, 12.824], [5.069, 9.499, 5.917], [10.258, 0.313, 20.843], [6.275, 2.332, 20.573], [8.896, 0.585, 19.348], [3.663, 9.149, 22.842], [4.78, 7.4, 23.131], [6.145, 0.397, 24.604], [10.37, 7.347, 21.035], [3.661, 5.654, 22.843], [4.778, 0.399, 23.129], [2.361, 3.843, 20.356], [4.899, 2.462, 19.059], [7.444, 9.143, 24.232], [3.663, 2.151, 22.841], [2.442, 7.376, 20.615], [8.913, 5.646, 22.843], [6.189, 2.143, 22.645], [8.588, 0.393, 24.654], [7.517, 2.332, 18.53], [9.076, 7.274, 19.456], [2.195, 9.147, 24.236], [1.303, 5.632, 20.583], [3.339, 3.901, 24.655], [8.461, 6.943, 14.362], [7.59, 3.892, 20.643], [8.588, 3.892, 24.653], [4.778, 3.902, 23.129], [8.592, 7.395, 24.66], [7.44, 2.142, 24.23], [3.75, 0.533, 19.188], [2.345, 1.883, 18.639], [2.274, 0.416, 20.734], [2.192, 2.15, 24.231], [1.182, 8.368, 16.893], [0.896, 3.9, 24.605], [8.914, 9.143, 22.842], [1.328, 9.058, 20.477], [7.64, 7.202, 20.843], [10.032, 7.395, 23.134], [10.028, 3.894, 23.13], [0.943, 9.138, 22.652], [7.443, 5.644, 24.232], [2.792, 9.265, 18.858], [3.841, 7.38, 18.883], [3.344, 7.402, 24.662], [1.175, 2.146, 20.526], [10.414, 5.557, 19.048], [5.03, 7.374, 20.804], [8.386, 9.132, 19.259], [6.191, 9.141, 22.648], [6.151, 7.395, 24.605], [3.549, 4.005, 18.568], [2.342, 5.77, 18.683], [6.146, 3.898, 24.603], [2.192, 5.65, 24.235], [5.095, 3.985, 21.096], [0.939, 2.143, 22.647], [10.31, 3.931, 20.982], [8.977, 3.984, 19.175], [6.19, 5.645, 22.647], [1.375, 8.108, 14.552], [0.94, 5.644, 22.649], [10.162, 0.197, 17.75], [10.226, 2.282, 19.08], [3.338, 0.401, 24.654], [8.912, 2.142, 22.839], [7.862, 5.688, 18.827], [0.901, 7.394, 24.61], [0.897, 0.399, 24.605], [7.469, 0.681, 20.694], [6.302, 5.65, 20.475], [4.874, 5.585, 18.943], [10.028, 0.394, 23.13], [5.986, 9.732, 16.922], [2.929, 6.425, 14.805], [6.868, 4.992, 15.068], [5.984, 2.228, 17.465], [4.467, 5.069, 11.889], [0.703, 6.365, 16.355], [5.474, 8.635, 18.295], [6.521, 1.087, 13.717], [0.468, 7.323, 12.372], [1.709, 10.234, 15.996], [0.41, 8.282, 18.771], [7.678, 10.302, 17.024], [4.868, 7.758, 11.438], [0.534, 0.71, 9.509], [1.023, 3.616, 12.798], [8.578, 0.938, 13.1], [0.749, 2.03, 16.971], [3.104, 7.496, 16.809], [6.491, 9.092, 20.462], [9.984, 3.998, 17.077], [5.822, 9.837, 15.156], [2.155, 3.884, 17.048], [6.356, 2.417, 15.579], [0.641, 10.449, 13.536], [9.548, 6.082, 11.463], [0.937, 5.121, 17.552], [9.54, 5.373, 15.114], [4.944, 0.436, 20.818], [4.889, 9.002, 13.934], [6.816, 6.466, 13.959]]}, "structure_after_r2SCAN": {"cell_angstrom": [10.5, 10.5, 30.0], "elements": "Si O O Si O O Si O O O O O O O O O O O Si Si O Si O O O O Si Si O O Si O O Si Si O Si O Si Si O O O O Si Si O O O O O O O Si Si O O O Si Si Si O O Si O O O Si O O O Si O Hf Hf O Hf O O O Hf O O Hf O O O O O O Hf Hf Hf O O O O Hf O Hf Hf O O Hf Hf O O Hf O Hf Hf O Hf O Hf O Hf O O O O O Hf O O Hf O O O Hf O O O O O O O O O O O Hf O Hf Al Ho O Al O O O Ho Ho O O O O O Al O Ho O Ho O O O O O O Al Ho O Al Al", "tags": "110110010111001001101111011001000100010100000111100100100011011010001010111222122112212221121211222211121221122221121111221122121121211221221112111111111111111111111111111111", "positions_angstrom": [[5.721, 4.173, 15.168], [3.276, 6.668, 9.857], [6.627, 9.704, 5.481], [1.813, 9.994, 14.072], [9.478, 1.085, 15.117], [6.718, 4.893, 7.675], [4.509, 2.993, 8.388], [5.885, 2.929, 9.237], [7.6, 8.615, 7.773], [3.322, 9.939, 13.582], [6.984, 6.101, 12.222], [5.046, 0.888, 17.159], [5.556, 5.339, 5.338], [1.045, 4.351, 5.999], [4.06, 9.914, 10.009], [8.348, 3.036, 8.339], [1.243, 9.675, 5.612], [7.682, 4.674, 10.186], [9.965, 1.351, 13.558], [0.204, 8.68, 6.389], [2.759, 6.948, 12.418], [5.29, 9.337, 10.909], [4.444, 4.584, 14.191], [2.777, 3.416, 12.575], [4.457, 6.346, 7.458], [6.566, 9.561, 9.986], [3.912, 6.626, 11.345], [7.862, 9.688, 6.558], [9.864, 2.401, 6.302], [0.596, 3.088, 11.028], [4.021, 10.445, 8.498], [7.293, 3.114, 5.89], [2.915, 6.08, 5.365], [0.644, 2.305, 9.694], [3.371, 5.82, 8.52], [4.822, 3.277, 6.809], [7.117, 3.914, 8.919], [0.889, 8.795, 10.625], [1.555, 5.878, 6.254], [8.04, 6.027, 11.039], [3.652, 4.265, 8.938], [3.831, 10.454, 5.378], [1.917, 5.953, 7.836], [3.85, 1.557, 8.587], [6.113, 4.17, 6.337], [4.296, 3.904, 12.637], [7.837, 7.245, 9.961], [9.674, 8.942, 15.863], [5.603, 10.04, 12.332], [1.891, 1.73, 6.231], [5.171, 9.845, 7.516], [0.162, 2.819, 13.806], [8.015, 0.734, 7.047], [0.844, 2.901, 6.735], [9.176, 10.393, 16.209], [9.223, 9.119, 5.88], [2.683, 10.059, 7.662], [0.941, 3.118, 8.349], [0.144, 9.586, 9.485], [7.785, 8.718, 9.375], [2.395, 0.167, 6.176], [5.195, 7.488, 14.092], [0.891, 5.387, 13.468], [8.362, 2.306, 6.868], [5.046, 4.068, 16.655], [4.749, 7.971, 5.459], [0.517, 7.113, 5.997], [4.431, 6.442, 5.844], [9.055, 9.637, 9.757], [0.293, 8.938, 7.996], [5.411, 2.776, 12.551], [5.069, 9.499, 5.917], [10.138, 0.646, 20.387], [6.158, 2.626, 20.14], [8.749, 0.906, 18.871], [3.523, 9.459, 22.383], [4.641, 7.711, 22.672], [6.006, 0.708, 24.144], [10.244, 7.648, 20.59], [3.522, 5.964, 22.384], [4.638, 0.71, 22.669], [2.21, 4.141, 19.921], [4.752, 2.718, 18.658], [7.304, 9.453, 23.773], [3.523, 2.462, 22.382], [2.323, 7.7, 20.211], [8.774, 5.957, 22.384], [6.05, 2.454, 22.186], [8.448, 0.704, 24.194], [7.39, 2.628, 18.136], [8.959, 7.576, 19.01], [2.056, 9.458, 23.776], [1.183, 5.956, 20.15], [3.199, 4.212, 24.196], [8.462, 7.191, 14.167], [7.462, 4.202, 20.213], [8.448, 4.202, 24.193], [4.638, 4.212, 22.67], [8.453, 7.706, 24.2], [7.301, 2.453, 23.77], [3.613, 0.834, 18.776], [2.203, 2.181, 18.188], [2.157, 0.724, 20.298], [2.053, 2.46, 23.772], [1.136, 8.689, 16.515], [0.757, 4.21, 24.146], [8.775, 9.453, 22.383], [1.194, 9.368, 20.039], [7.524, 7.5, 20.403], [9.892, 7.705, 22.675], [9.888, 4.205, 22.67], [0.804, 9.449, 22.192], [7.304, 5.954, 23.773], [2.664, 9.56, 18.402], [3.744, 7.689, 18.511], [3.205, 7.712, 24.202], [1.026, 2.432, 20.063], [10.31, 5.857, 18.601], [4.916, 7.68, 20.379], [8.311, 9.432, 18.885], [6.052, 9.452, 22.188], [6.011, 7.706, 24.146], [3.468, 4.318, 18.19], [2.246, 6.083, 18.293], [6.007, 4.208, 24.144], [2.053, 5.96, 23.776], [4.952, 4.297, 20.618], [0.8, 2.454, 22.188], [10.165, 4.238, 20.524], [8.867, 4.294, 18.761], [6.051, 5.955, 22.188], [1.345, 8.408, 14.18], [0.801, 5.954, 22.19], [10.176, 0.471, 17.375], [10.087, 2.593, 18.605], [3.199, 0.711, 24.194], [8.773, 2.453, 22.38], [7.746, 5.988, 18.388], [0.762, 7.705, 24.151], [0.758, 0.71, 24.145], [7.36, 0.981, 20.253], [6.203, 5.955, 20.026], [4.778, 5.9, 18.491], [9.889, 0.704, 22.67], [5.988, 10.003, 16.644], [2.763, 6.503, 14.621], [6.915, 5.206, 14.896], [5.877, 2.468, 17.096], [4.51, 5.152, 11.612], [0.675, 6.651, 15.927], [5.431, 8.907, 17.957], [6.594, 1.27, 13.435], [0.564, 7.419, 12.212], [1.666, 10.534, 15.617], [0.313, 8.541, 18.355], [7.675, 10.644, 16.786], [5.012, 7.804, 11.286], [0.54, 0.75, 9.49], [1.106, 3.796, 12.665], [8.63, 1.294, 12.706], [0.672, 2.348, 16.53], [3.036, 7.77, 16.437], [6.406, 9.391, 20.049], [9.942, 4.298, 16.646], [5.896, 10.084, 14.902], [2.126, 4.248, 16.605], [6.328, 2.629, 15.254], [0.684, 10.803, 13.176], [9.574, 6.054, 11.523], [0.868, 5.431, 17.152], [9.522, 5.549, 14.747], [4.827, 0.716, 20.389], [4.894, 9.196, 13.786], [6.812, 6.698, 13.836]]}, "notes_on_the_results": {"known_limit": "Where our DFT code holds a lanthanide's 4f shell in the core, it uses pslibrary's PAW files with an added f projector. That projector was set by agreement with VASP, so a repeat in VASP isn't wholly independent. "}, "run_times": ["melt and quench of 2 cells with the learned potential PET-MAD, 64 runs (174 atoms): 2,247 to 5,195 s each on 4 vCPUs (AMD EPYC, Intel Xeon).", "r²SCAN relaxation in our DFT code, 128 runs (174 atoms): 154 to 872 s each on 16 vCPUs (AMD EPYC, Intel Xeon).", "HSE06 single point in our DFT code, 4 runs (174 atoms): 819 to 1,365 s each on 16 vCPUs (AMD EPYC, Intel Xeon)."]}